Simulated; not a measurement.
{"formula": "Ca2BiIrO6", "space_group": "P2_1/c", "property": "altermagnetism and spin splitting", "method": {"name": "r²SCAN", "program": "The DFT code and BoltzTraP2 26.3.1", "known_error": "Its classing of a given order agreed with a second analysis for all 137 antiferromagnets in our tests, and r²SCAN overstated the largest splitting by 40% in the one metal that we set against photoemission (Yang et al., arXiv:2405.12575)."}, "notes": ["These values belong to the calculated collinear order, which may well not be the real one, and another order would have others.", "The remaining notes are on the crystal's structure and ground state.", "Without a U, r²SCAN can turn an insulating oxide or halide with moments into a metal.", "The magnetic orders were compared without spin–orbit coupling, which is strong on Ir, and can change which is lowest.", "r²SCAN can give a metal moments that are too large, or that the real one lacks, and can choose the wrong order."], "values": {"is_altermagnet": true, "largest_spin_moment_within_a_sphere_μB": 0.75, "wave_type": "d", "mean_splitting_in_the_top_1_eV_of_filled_states_eV": 0.06, "mean_splitting_in_the_bottom_1_eV_of_empty_states_eV": 0.059, "largest_splitting_in_those_filled_states_eV": 0.347, "largest_spin_polarisation_of_a_current_percent": 31, "is_clearly_below_other_sorts_of_order": null, "best_other_order_less_best_altermagnet_meV_per_magnetic_atom": 13}, "structure": {"cell": {"a": 5.566, "b": 5.902, "c": 9.721, "beta": 124.22}, "sites": [["Ca", "4e", 0.2705, 0.0628, 0.7479], ["Bi", "2a", 0, 0, 0], ["Ir", "2d", 0.5, 0, 0.5], ["O", "4e", 0.1507, 0.0585, 0.276], ["O", "4e", 0.2714, 0.6793, 0.0586], ["O", "4e", 0.4042, 0.218, 0.0753]], "relaxed_in": "r²SCAN", "starting_structure": "a calculated one from the Alexandria database"}, "ground_state": {"method": "r²SCAN", "program": "dft", "energy_above_hull_meV_per_atom": 75, "magnetic_order": "antiferromagnetic"}, "notes_on_the_results": {"notes": ["In the calculated order, spins are parallel out to 5.57 Å, and opposed in all of the Ir–Ir pairs at 5.69 Å and in all at 5.73 Å. The real crystal's pattern can be another.", "It is an altermagnet, of d-wave type. No translation or inversion takes one spin's atoms to the other's, but a twofold screw rotation does. So the two spins' bands are split, with a sign that changes across two surfaces through Γ. Of the orders that were searched, the best that isn't an altermagnet lies 13 meV per Ir higher. That compares the best order of each sort on the structure and k-points of the search's rougher runs, and so leaves out what each gains by relaxing. An order that alternates from cell to cell is no altermagnet. For each of the 7 distinct ways to double the cell, the one that is most like this order was also run, with no atom moved from this order's own relaxed structure. The lowest of those, which alternates across the (100) planes, lies 16 meV per Ir higher. The energy that is given for the best other order counts the lowest of the doubled cells too.", "The splittings leave out spin–orbit coupling, and are between each band and the same band of the other spin at its k-point. A mean splitting is over a mesh of 251 k-points that is skewed to keep off the planes where symmetry allows no splitting. The largest splitting found in the top 1 eV of the filled states is 0.35 eV, between −0.46 and −0.12 eV from the Fermi level, at a point near k = (0.17, 0.37, 0.33). Bands are paired in order of energy, which understates a splitting where they cross. By BoltzTraP2, at 300 K and with one relaxation time for both spins, a current is polarised by up to 31%, one way roughly along [1 1 0] and the other way roughly along [1 −1 0]. Here k is in the reciprocal axes of the conventional cell. Spin–orbit coupling can quench or turn the moments of Ir, so the real order is unsure."]}, "run_times": {"this_property": ["r²SCAN single point with band energies (20 atoms, 350 k-points, bands at 125 k-points, spin-polarised): 75 s on 16 vCPUs (AMD EPYC).", "BoltzTraP2, band interpolation and Boltzmann transport for one spin (20 atoms, 4 bands, 388 irreducible k-points): 2 s on 16 vCPUs (AMD EPYC).", "r²SCAN single point, 8 runs (spin-polarised): from 39 s (20 atoms, 192 k-points) to 89 s (40 atoms, 96 k-points) on 16 vCPUs (AMD EPYC), summing to 8.6 min.", "Together these used 2.6 vCPU-hours."]}}